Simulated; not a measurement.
{"formula": "AgMgVO4", "space_group": "Pnma", "property": "dielectric response", "method": {"name": "r²SCAN perturbation theory, at 0 K", "program": "dft", "known_error": "In our tests against measurements, in r²SCAN, electronic permittivities under 5, in transition metals' compounds, were typically 10% off (4 crystals), and static ones under 20 were 4% off (85, mostly measured at room temperature)."}, "notes": ["The indices and the reflectance, at normal incidence, hold well below the gap and above the vibrations, and the polarisability is by Clausius and Mossotti's relation. A single permittivity is a mean over directions, and the single index and the reflectance follow from the mean electronic permittivity. The principal indices are listed lowest first, and the birefringence is their spread.", "Tensors have x along a and y in the plane of a and b, and a Born tensor is that of the atom at its site's listed position, with a row for each direction of the field. An element's sites are numbered in the structure's order.", "The listed frequencies are harmonic, at Γ and transverse, with each degenerate set given once. Stability away from Γ wasn't calculated.", "The remaining notes are on the crystal's structure and ground state.", "r²SCAN puts Cu's and Ag's filled d levels too high, so such a compound's gap is typically 0.8 to 1.5 eV too narrow, and can close."], "values": {"static_permittivity": 18.5, "electronic_permittivity": 4.35, "ionic_permittivity": 14.2, "refractive_index": 2.08, "principal_refractive_indices": [2.021, 2.073, 2.157], "birefringence": 0.136, "reflectance_below_the_gap": 0.124, "electronic_polarisability_Å3_per_formula_unit": 10.5, "static_permittivity_tensor": [[13.3, 0, 0], [0, 29.5, 0], [0, 0, 12.7]], "electronic_permittivity_tensor": [[4.08, 0, 0], [0, 4.65, 0], [0, 0, 4.3]], "born_charges_e": [{"site": "Ag", "mean": 1.17, "tensor": [[1.06, 0, 0.03], [0, 1.2, 0], [0.21, 0, 1.25]]}, {"site": "Mg", "mean": 2.59, "tensor": [[2.75, 0.42, -0.02], [-0.28, 2.27, 0.48], [0.06, -0.49, 2.76]]}, {"site": "V", "mean": 3.8, "tensor": [[3.66, 0, -0.16], [0, 3.96, 0], [-0.29, 0, 3.78]]}, {"site": "O1", "mean": -1.94, "tensor": [[-3.11, 0, 0.22], [0, -1.18, 0], [0.23, 0, -1.53]]}, {"site": "O2", "mean": -1.98, "tensor": [[-1.64, 0, 0.53], [0, -1.13, 0], [0.55, 0, -3.17]]}, {"site": "O3", "mean": -1.82, "tensor": [[-1.36, -0.4, 0.34], [-0.74, -2.56, 1.03], [0.34, 0.7, -1.55]]}], "infrared_active_frequencies_cm-1": [54, 65, 86, 93, 99, 102, 138, 158, 176, 190, 211, 234, 251, 266, 270, 283, 311, 315, 331, 356, 369, 379, 387, 403, 406, 438, 461, 488, 715, 718, 759, 769, 824, 883, 900], "permittivity_that_each_adds": [7.22, 0.19, 0.48, 0.27, 0.02, 0.04, 0.06, 0.11, 1.08, 1.59, 0.0, 0.0, 0.21, 0.03, 0.18, 0.02, 0.31, 0.07, 0.42, 0.11, 0.0, 0.2, 0.14, 0.14, 0.02, 0.02, 0.09, 0.11, 0.3, 0.1, 0.01, 0.17, 0.37, 0.07, 0.03], "other_optical_frequencies_cm-1": [47, 60, 62, 64, 64, 75, 91, 98, 124, 144, 153, 153, 166, 168, 200, 211, 215, 226, 234, 243, 256, 271, 276, 289, 309, 323, 342, 356, 362, 373, 375, 379, 403, 412, 431, 444, 447, 696, 729, 737, 797, 845, 849, 867, 871, 909], "highest_polar_longitudinal_frequency_cm-1": 925}, "structure": {"cell": {"a": 9.408, "b": 6.705, "c": 5.315}, "sites": [["Ag", "4c", 0.1507, 0.25, 0.4973], ["Mg", "4a", 0, 0, 0], ["V", "4c", 0.3218, 0.25, 0.023], ["O", "4c", 0.1348, 0.25, 0.0584], ["O", "4c", 0.3841, 0.25, 0.7141], ["O", "8d", 0.1144, 0.5516, 0.6833]], "relaxed_in": "r²SCAN", "starting_structure": "a calculated one from the Materials Project"}, "ground_state": {"method": "r²SCAN", "program": "dft", "energy_above_hull_meV_per_atom": 11, "magnetic_order": "none"}, "notes_on_the_results": {"notes": ["Of the 14.2 that the ions add to the mean permittivity, 7.22 comes from the vibration at 54 cm⁻¹ (kinetic energy 80% Mg and 17% O) and 1.59 from that at 190 cm⁻¹ (73% Mg, 14% O and 11% V). The polar vibrations' mean frequency, weighted by what each adds and taken over inverse squares, is 72 cm⁻¹.", "The lowest optical vibration's kinetic energy is 45% Mg, 37% Ag and 18% O, and the highest one's 82% O and 18% V.", "The structure's symmetry forbids piezoelectricity."]}, "run_times": {"this_property": ["r²SCAN DFPT Γ-point phonons, permittivity and Born charges with their ground state (28 atoms, 48 k-points, further k-points of its own for the field's response): 2.2 min on 16 vCPUs (AMD EPYC)."]}}